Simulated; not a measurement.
{"formula": "La8FeCu2", "space_group": "C2/m", "property": "orbital make-up of the electronic states", "method": {"name": "r²SCAN, with Löwdin's projections of the states", "program": "our DFT code", "known_error": "In our tests on 61 crystals, our DFT code and VASP agreed within 0.05 eV on a centre and 1 point on a share nine times in ten, but another choice of orbitals often changes a share by 10 to 60% of itself, and typically moves a centre by 0.1 eV, or by 0.3 for an early metal's d and 0.7 for a metal's p."}, "notes": ["Our DFT code projects the states on free atoms' orbitals, made orthogonal by Löwdin's method, and our own script averages over energy, so counts and shares are approximate.", "The remaining notes are on the crystal's structure and ground state.", "r²SCAN puts the magnetic metals Cr, Fe and Co too low in energy beside many of their compounds, so one that has been made can seem unstable, most of all where that element is among its competing phases.", "r²SCAN can give a metal moments that are too large, or that the real one lacks, and can choose the wrong order."], "caution": "Some of these results are doubtful; see the notes after them.", "values": {"filled_shells": null, "shares_at_the_fermi_level_percent": null}, "structure": {"cell": {"a": 19.327, "b": 4.015, "c": 8.86, "beta": 91.76}, "sites": [["La", "4i", 0.0949, 0, 0.4968], ["La", "4i", 0.1485, 0, 0.9923], ["La", "4i", 0.2659, 0, 0.6719], ["La", "4i", 0.4999, 0, 0.7984], ["Fe", "2a", 0, 0, 0], ["Cu", "4i", 0.3401, 0, 0.2788]], "relaxed_in": "r²SCAN", "starting_structure": "a calculated one from the Alexandria database"}, "ground_state": {"method": "r²SCAN", "program": "our DFT code", "energy_above_hull_meV_per_atom": 116, "magnetic_order": "antiferromagnetic"}, "notes_on_the_results": {"notes": ["A run for this analysis departs from the ground state's: a moment differs by 0.90 μB. So one of the two isn't converged, or they are in different states. For that reason its figures, which follow, don't count as the crystal's values. Filled states per atom, of the shells that this analysis covers, with their centre, and in brackets their mean energies around the 10% and the 90% mark: La 5d, 2.3 electrons at −1.16 eV (−2.96 to −0.21); La 4f, 0.1 electrons at −0.95 eV (−2.87 to −0.13); Fe 3d, 7.0 electrons at −1.22 eV (−1.80 to −0.61); Cu 3d, 9.6 electrons at −3.30 eV (−3.44 to −3.19). Energies are from the Fermi level, and states are counted down to −12 eV, or −17 for La 5d. A shell may have gaps between its marks, and a little weight in a distant band can pull either one far out. The d shell of La is wide enough to take in part of its neighbours' states, so its count can be too high. The f shell of La is empty in the free atom, so what is counted in it is mixed in from other states, and depends much on the projection.", "A run for this analysis departs from the ground state's: a moment differs by 0.90 μB. So one of the two isn't converged, or they are in different states. For that reason its figures, which follow, don't count as the crystal's values. States at the Fermi level, per eV and per atom of each element: La 5d 0.914, La 4f 0.092, Fe 3d 0.559 and Cu 3d 0.093. So the states there are 72% La 5d, 7% La 4f, 6% Fe 3d, 2% Cu 3d and 13% in other orbitals. The d shell of La is wide enough to take in part of its neighbours' states, so its share can be too high. The f shell of La is empty in the free atom, so its share depends much on the projection. All the states, of both spins, per eV and atom: 0.917 at the Fermi level. Below it they average 1.096 over 0.3 eV and 1.322 over 1.5 eV, and above it 1.088 and 1.491. Within 1.5 eV of the Fermi level, and averaged over about 0.1 eV, that density is highest (2.11) at the upper end of that range. It is lowest (0.92) at the Fermi level.", "The remaining notes are on the crystal's structure and ground state.", "In its magnetic order, a distortion shifts atoms by up to 0.02 Å, which is averaged out in the structure that is given."]}, "run_times": {"this_property": ["Our DFT code, r²SCAN single point with density of states, 3 runs (22 atoms, 504-point k-mesh for the density of states, spin-polarised): from 25 min (80 k-points) to 34 min (252 k-points) on 32 vCPUs (Intel Xeon), summing to 90 min."]}}